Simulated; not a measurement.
{"formula": "CsLiF2", "space_group": "C2/c", "property": "Seebeck coefficient against doping and temperature", "of": {"carriers": "holes"}, "method": {"name": "Boltzmann equation at a constant relaxation time, on HSE06's bands with spin–orbit coupling, as our own script fitted them to its levels and r²SCAN's", "program": "The DFT code and BoltzTraP2 26.3.1", "known_error": "In our only tests with gaps over 1 eV in r²SCAN, on three oxides and TiCoSb, whose gaps reach 2.2 eV, it fell short of all 14 measured coefficients, typically by a third. Our checks add no k-points between the lines that a note describes, so a value can occasionally be off by several times what they show, above all where many bands cross near an edge, as in a supercell."}, "notes": ["Each mass is that of one parabolic band with as many holes and the same conductivity or Seebeck coefficient.", "The values without an axis are for grains of all orientations side by side. In so low a symmetry the axes are the conductivity's principal ones, which are found anew at each doping and temperature.", "While one sign of carrier conducts, the coefficient depends on how the relaxation time changes with energy, and not on its length. The second set of values has scattering in proportion to the density of states, which in doped crystals missed measurements by more, nearly always falling short, and sometimes had the wrong sign.", "Doping only moves the Fermi level in the static crystal's bands, which is crude at 10²¹ per cm³. Phonon drag and polarons are left out, and whether the crystal can be so doped or so heated isn't calculated.", "The remaining notes are on the crystal's structure and ground state.", "The gap of a halide in r²SCAN is typically 25 to 35% too narrow, by our tests."], "caution": "Some of these results are doubtful; see the notes after them.", "values": {"net_doping_per_cm3": [1e+18, 1e+19, 1e+20, 1e+21], "seebeck_coefficient_microvolt_per_K": {"300 K": [806, 607, 409, 217], "600 K": [877, 679, 481, 283], "900 K": [917, 719, 521, 323]}, "seebeck_coefficient_with_scattering_by_density_of_states_microvolt_per_K": {"300 K": [754, 556, 358, 170], "600 K": [841, 643, 445, 249], "900 K": [892, 693, 495, 298]}, "seebeck_coefficient_by_axis_microvolt_per_K": {"best conducting": {"300 K": [790, 591, 394, 204], "600 K": [868, 670, 471, 275], "900 K": [908, 710, 511, 314]}, "second": {"300 K": [839, 641, 442, 241], "600 K": [892, 693, 495, 296], "900 K": [929, 731, 533, 334]}, "third": {"300 K": [797, 599, 402, 210], "600 K": [881, 682, 484, 288], "900 K": [928, 730, 532, 334]}}, "conductivity_over_relaxation_time_1e18_per_ohm_m_s": {"300 K": [0.0034, 0.034, 0.34, 3.1], "600 K": [0.0021, 0.021, 0.21, 2.0], "900 K": [0.0015, 0.015, 0.15, 1.5]}, "conductivity_over_relaxation_time_by_axis_1e18_per_ohm_m_s": {"best conducting": {"300 K": [0.0065, 0.065, 0.64, 5.7], "600 K": [0.0037, 0.037, 0.37, 3.5], "900 K": [0.0026, 0.026, 0.26, 2.5]}, "second": {"300 K": [0.0032, 0.032, 0.32, 3.2], "600 K": [0.0024, 0.024, 0.23, 2.3], "900 K": [0.0018, 0.018, 0.18, 1.8]}, "third": {"300 K": [0.00047, 0.0047, 0.047, 0.43], "600 K": [0.00029, 0.0029, 0.029, 0.28], "900 K": [0.00022, 0.0022, 0.022, 0.21]}}, "fermi_level_below_the_valence_band_top_eV": {"300 K": [-0.19, -0.13, -0.07, 0.0], "600 K": [-0.43, -0.31, -0.19, -0.07], "900 K": [-0.7, -0.52, -0.34, -0.16]}, "conductivity_mass_in_electron_masses": {"300 K": [8.3, 8.3, 8.4, 9.0], "600 K": [13, 13, 13, 14], "900 K": [18, 18, 18, 19]}, "seebeck_mass_in_electron_masses": {"300 K": [11, 11, 11, 11], "600 K": [9.8, 9.8, 9.8, 9.6], "900 K": [8.9, 8.9, 8.9, 8.8]}, "highest_power_factor_over_relaxation_time_1e10_W_per_m_K2_s": {"300 K": 15, "600 K": 16, "900 K": 16}, "doping_at_that_power_factor_per_cm3": {"300 K": 1e+21, "600 K": 1e+21, "900 K": 1e+21}, "seebeck_coefficient_at_that_power_factor_microvolt_per_K": {"300 K": 217, "600 K": 283, "900 K": 323}, "gap_of_these_bands_eV": 8.54}, "structure": {"cell": {"a": 5.999, "b": 11.65, "c": 8.116, "beta": 93.58}, "sites": [["Cs", "8f", 0.239, 0.0919, 0.4305], ["Li", "8f", 0.2466, 0.2005, 0.8613], ["F", "4e", 0, 0.3219, 0.25], ["F", "4e", 0, 0.8637, 0.25], ["F", "8f", 0.2264, 0.356, 0.9231]], "relaxed_in": "r²SCAN", "starting_structure": "a measured one from the Crystallography Open Database"}, "ground_state": {"method": "r²SCAN", "program": "dft", "energy_above_hull_meV_per_atom": 0, "magnetic_order": "none"}, "notes_on_the_results": {"notes": ["The holes are so heavy that they may hop rather than move in bands, which the calculation assumes.", "The bands are r²SCAN's, corrected by a fit to HSE06's own levels at 38 k-points. Near the edges the fit misses a point that is left out of it by about 2 meV, on average.", "The bands have a gap of 8.54 eV, against a gap of 7.39 eV in r²SCAN with spin–orbit coupling.", "Within 0.3 eV of their top, the valence bands have maxima at the zone-boundary point k = (0, 1, 0) (one valley), at the zone-boundary point k = (0, 1, 0.5) (one valley, 0.03 eV lower), at the zone-boundary point k = (0, 1, 0) (one valley, 0.09 eV lower), at the zone-boundary point k = (0.5, 0.5, 0) (2 valleys, 0.12 eV lower) and further off at other points. Here k is in the reciprocal axes of the conventional cell. Valleys with a barrier of under 15 meV between them count as one. Where two bands cross, the interpolation can make the crossing look like a valley.", "The sums count the calculated bands' states within 1.2 eV of the band edges, with BoltzTraP2's limit on the Fermi function's argument (fd._FD_XMAX) set to 60. For the second set, our script finds the mean squared velocity at each energy in bins of 0.005 meV, on up to eight randomly shifted k-meshes.", "BoltzTraP2 interpolated the bands from 710 k-points that symmetry leaves distinct, and misses further points near the edges by about 1 meV. The crystal's lattice planes lie up to 8.1 Å apart, so each k-point near a band edge was put on a line of 16 across the zone, at right angles to those planes. As a check, the sums were repeated with lines of half as many, and with a Fourier series that is smoother from one line to the next, each time with other random shifts. That changes the given tables of Seebeck coefficients and conductivities by 2% or less, with a coefficient's size taken as at least 86 μV/K and at most 500.", "The highest power factor is sought among the dopings of 10¹⁷ to 10²¹ per cm³ that give the coefficient the carriers' own sign, and leave the Fermi level within 0.5 eV of the gap. At 300, 600 and 900 K it is still rising at one of those limits."]}, "run_times": {"this_property": ["r²SCAN+SOC single point with band energies, 5 runs (16 atoms, 45 k-points): from 10 s (bands at 8 k-points) to 31 s (bands at 94 k-points) on 16 vCPUs (AMD EPYC), summing to 1.7 min.", "Gaussian-process model of a hybrid's correction to the bands, 3 runs: 1 s each on 4 vCPUs (AMD EPYC), summing to 3 s.", "HSE06+SOC single point with band energies, 2 runs (16 atoms, 18 k-points, light settings): 70 s (bands at 12 k-points) and 1.7 min (bands at 18 k-points) on 16 vCPUs (AMD EPYC).", "r²SCAN+SOC single point with band energies, 5 runs (16 atoms, 45 k-points): from 39 s to 4.0 min (both of those: bands at 110 k-points) on 16 vCPUs (Intel Xeon), summing to 8.4 min.", "BoltzTraP2, band interpolation and Boltzmann transport, 3 runs (16 atoms, 24 bands): from 66 s to 72 s (both of those: 710 irreducible k-points) on 4 vCPUs (AMD EPYC), summing to 3.4 min.", "BoltzTraP2, band interpolation and search for valleys (16 atoms, 24 bands, 169 irreducible k-points): 4 s on 4 vCPUs (AMD EPYC).", "Together these used 3.7 vCPU-hours."]}}